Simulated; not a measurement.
{"formula": "K3DyY2Se6", "space_group": "C2/m", "property": "refractive index and optical absorption", "method": {"name": "r²SCAN+rVV10 by independent particles, moved to HSE06's gap, without excitons, local fields, phonons or spin–orbit coupling", "program": "our DFT code", "known_error": "We have no test with 4f electrons held in the core, and in our tests on 54 other crystals with direct gaps over 1.2 eV, it missed the refractive index measured below the gap by 3% on average."}, "notes": ["The 4f electrons of Dy are held in the core, so every transition from or to them is missing, and the real crystal can absorb light below these onsets.", "The onsets share the error of HSE06's gap. In our tests on six semiconductors with 4f electrons in the core, HSE06's gap was narrower than the measured one, mostly an edge of absorption, by 0.35 eV on average and by up to 0.6.", "Coordinates of k are in the reciprocal axes of the conventional cell.", "The remaining notes are on the crystal's structure and ground state.", "Dy is calculated as trivalent, with its 4f electrons held in the core, so their moment and levels are left out. Its PAW file is pslibrary's, regenerated with an added f projector that was set by agreement with VASP.", "The gap in r²SCAN+rVV10 is usually too narrow, but the 4f levels that are left out, above all Pr's and Tb's, can really lie inside a wide gap, and make the real one narrower still."], "structure": {"cell": {"a": 7.229, "b": 12.521, "c": 7.928, "beta": 107.7}, "sites": [["K", "2a", 0, 0, 0], ["K", "4g", 0, 0.3333, 0], ["Dy", "2d", 0, 0.5, 0.5], ["Y", "4h", 0, 0.1666, 0.5], ["Se", "4i", 0.2366, 0, 0.708], ["Se", "8j", 0.2356, 0.3336, 0.7078]], "relaxed_in": "r²SCAN+rVV10", "starting_structure": "a calculated one from the Alexandria database"}, "values": {"refractive_index_at_long_wavelengths": 2.27, "electronic_permittivity": 5.13, "refractive_index_at_589_nm": 2.4, "refractive_index_at_589_nm_by_polarisation": {"perpendicular to the ab plane": 2.3, "along a": 2.45, "along b": 2.45}, "birefringence_at_long_wavelengths": 0.116, "birefringence_at_589_nm": 0.159, "abbe_number": 12, "onset_of_direct_absorption_at_1_per_μm_eV": 3.58, "onset_above_band_gap_eV": 0.84, "onset_of_direct_absorption_at_10_per_μm_eV": 3.67, "direct_absorption_at_589_nm_per_μm": 0, "efficiency_of_an_ideal_solar_cell_0.5_μm_thick_by_direct_absorption_percent": 0.7}, "ground_state": {"method": "r²SCAN+rVV10", "program": "our DFT code", "energy_above_hull_meV_per_atom": 0, "magnetic_order_without_4f_moments": "none"}, "notes_on_the_results": {"notes": ["Every transition is moved up by 0.52 eV, which makes the least direct gap 3.28 eV, as in HSE06. The band gap in HSE06 is 2.75 eV, and without phonons nothing is absorbed between the two.", "The transition across r²SCAN+rVV10's least direct gap, at a point near k = (0, 0.85, 0), is forbidden or nearly so: its Kane energy 2|p|²/m is under 0.01 eV. The first transition at that point whose mean Kane energy is 1 eV or more lies 0.48 eV higher.", "Direct absorption that is under 1 per μm, but can still matter in a thick piece, begins at the least direct gap of 3.28 eV.", "The polarisations' onsets lie close together: their spread, from where one reaches 1 per μm to where all do, is 0.05 eV.", "Up to 10 eV, the mean ε₂, smoothed by 0.1 eV, has peaks of 9.3 at 4.1 eV, 7.9 at 6.5 eV and 8.1 at 7.6 eV.", "Sunlight (AM1.5G) offers 3.5 mA/cm² above the band gap of 2.75 eV, of which a film 500 nm thick on a mirror, with no reflection at its front, absorbs 0.3 by direct transitions. With only the radiative loss of a perfect absorber with that gap, a film's efficiency would be 0.7%. With so indirect a gap a real film also absorbs with a phonon's help, as silicon does, and could be far more efficient."]}, "run_times": {"this_property": ["Our DFT code, HSE06 single point with band energies (12 atoms, 30 k-points, bands at 6 k-points): 2.3 min on 16 vCPUs (Intel Xeon).", "Our DFT code, r²SCAN+rVV10 single point with independent-particle optics (12 atoms, 60 k-points, 30-point k-mesh for the optics, 154 bands, k·p interpolation between the k-points): 5.3 min on 4 vCPUs (Intel Xeon).", "Our DFT code, r²SCAN+rVV10 single point with independent-particle optics (12 atoms, 60 k-points, 1 k-point for the optics, 42 empty bands): 78 s on 4 vCPUs (Intel Xeon).", "Together these used 64 vCPU-minutes."]}}